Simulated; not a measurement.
{"formula": "Rb2Te3", "space_group": "Pnma", "property": "point defect", "of": {"defect": "O on Te's site", "site": ["Te", "4c", 0.2413, 0.25, 0.7822]}, "method": {"name": "r²SCAN+rVV10 supercell at one k-point, searched from several starting structures in PBEsol, corrected for its size, and set against HSE06's band edges", "program": "VASP 6.6.1, with our DFT code for the band edges and the permittivity, and pydefect 0.10.1 for the correction", "known_error": "This sort of defect wasn't checked systematically, but donors' levels deeper than 0.1 eV were 0.4 eV from measured ones on average, and anion vacancies' 0.6 eV, and localised holes were up to 0.8 eV too deep; formation energies were 0.5 eV off for Schottky and Frenkel pairs, nearly all in halides, and a like calculation of neutral oxygen vacancies was 0.8 eV off."}, "notes": ["Charges from +2 to −2 were calculated, in a supercell of 60 atoms whose images lie 10.6 Å apart. There, at one mean-value k-point, away from Γ, VASP relaxed 20 defect structures with PBEsol, and then, with r²SCAN+rVV10, the best at each charge that the defect held. A relaxation stops, often at its first step in the second functional, once it is predicted to gain under 4 meV more in the first or 8 meV in the second, and that gain is counted. One that runs out of steps may have up to 50 meV left. The size correction (after Kumagai and Oba) uses a static permittivity of 5.3 to 17.6 by axis. Of three sites it is on the one that is lowest at a charge of 0, by 0.09 and 0.57 eV in PBEsol. Its other charges were started only there, and on another site its levels may differ.", "O₂ is taken as no richer than at 1000 K and 1 bar, and all else is at 0 K.", "An electron that might trap itself beside it wasn't sought. Only the nearest neighbours are listed, so longer bonds may be left out.", "The remaining notes are on the crystal's structure and ground state.", "Without spin–orbit coupling, a narrow gap in r²SCAN+rVV10 of a compound of Sb, Te, Hg or Tl can be too wide as well as too narrow."], "values": {"host_band_gap_eV": 1.39, "stable_charges": [1, 0, -2], "further_charges_may_be_stable": true, "transition_levels": [{"charges": "+1/0", "above_valence_band_eV": 0.35, "below_conduction_band_eV": 1.03, "kind": "hole localised at the defect"}, {"charges": "0/-2", "above_valence_band_eV": 1.07, "below_conduction_band_eV": 0.32}], "formation_energy_with_fermi_level_at_valence_band_top_eV": {"+1": 0.87, "0": 1.23, "-1": 2.37, "-2": 3.36}, "formation_energy_with_fermi_level_in_mid_gap_eV": 1.23, "growth_for_these_energies": {"favours_the_defect": "most", "chemical_potentials_from_elements_at_0_K_eV": {"O": -2.01, "Te": -0.23}, "in_equilibrium_with": ["solid Rb₂Te₂ from the Materials Project", "solid Rb₂TeO₃ (structure by analogy)"]}, "unpaired_electrons": {"+1": 1, "0": 0, "-2": 0}, "capture_of_a_carrier": {"charge_before": -2, "captures": "hole", "zero_phonon_line_eV": 0.99, "relaxation_energy_eV": 0.37, "mean_phonon_energy_meV": 10, "huang_rhys_factor": 37.9, "classical_barrier_to_nonradiative_capture_eV": 0.26, "emission_peak_if_radiative_eV": 0.62, "emission_width_at_300_K_eV": 0.33}}, "structure": {"cell": {"a": 16.203, "b": 10.618, "c": 4.646}, "sites": [["Rb", "8d", 0.1234, 0.0314, 0.2188], ["Te", "4c", 0.0139, 0.25, 0.7024], ["Te", "4c", 0.2413, 0.25, 0.7822], ["Te", "4c", 0.376, 0.25, 0.1744]], "relaxed_in": "r²SCAN+rVV10", "starting_structure": "a measured one from the Crystallography Open Database"}, "ground_state": {"method": "r²SCAN+rVV10", "program": "our DFT code", "energy_above_hull_meV_per_atom": 0, "magnetic_order": "none"}, "notes_on_the_results": {"notes": ["Aligned by the mean electrostatic potential, HSE06's valence-band top lies 0.29 eV below r²SCAN+rVV10's, and its conduction-band bottom 0.18 eV above r²SCAN+rVV10's, whose gap is 0.92 eV with the supercell's settings. These values leave out spin–orbit coupling, which hardly changes the ground state's gap. Unless it is said below, a deep level stays put while those edges move, so its depth changes by that edge's shift.", "At the level (+1/0) the hole is localised on and around one Te (one with 1 O and 2 Te neighbours). Its energy is taken from the orbital that it empties, in the distorted cell with that orbital filled, since r²SCAN would spread it out, and moves with the valence-band top from r²SCAN to HSE06. The level (0/−2) takes more than one electron at once, but there the charge −1 lies 0.08 eV higher, so near that a negative U isn't shown.", "At a charge of 0, it has 1 Te at 1.94 Å, where Te had 1 Te at 2.84 Å, and lies 1.1 Å off the site. At a charge of −2, it has 1 Te at 1.95 Å, where Te had 1 Te at 2.84 Å, and lies 1.2 Å off the site, and one Te atom has moved 1.4 Å towards the defect's site. At a charge of +1 the defect has the localised hole. 38% of its orbital is on one Te, with 31% on one O and 12% on another Te nearby. The first Te's bond to O, of 1.94 Å, shortens by 0.05 Å, and its 2 bonds to Te, of 2.91 to 3.43 Å, shorten by between 0.05 and 0.10 Å.", "At a charge of −2 the defect can capture a hole from the valence-band top, which frees 0.99 eV. The atoms then move, by 13.4 amu^½ Å in mass-weighted distance, and give 0.37 eV to phonons, so the emission peaks at 0.62 eV. Of that relaxation, 0.08 eV is the correction for the cell's size, mostly for the ions' polarisation beyond it. The motion and its forces are only those within the cell. By the forces that set off that motion, the phonons' mean energy is 10 meV, and so the Huang–Rhys factor is 38. That makes the band 0.14 eV wide at half its height in the cold, and 0.33 eV at 300 K. The two states' parabolas cross 0.26 eV up, which is the classical barrier to capture without light. Any error in HSE06's gap passes into these energies. This capture is at the level (−1/−2), 0.99 eV above the valence-band top and 0.39 eV below the conduction-band bottom. That isn't among the levels above, since the state at a charge of −1 misses being stable by 0.08 eV where it comes nearest. In that state, with one unpaired electron and 67% of the atoms' spin on three Te, it has 1 Te at 1.94 Å, where Te had 1 Te at 2.84 Å, and lies 1.1 Å off the site. Stiff modes rule the phonons' mean energy, so the Huang–Rhys factor is a lower bound. In our tests in GaN, this method's emission peaks were 0.15 to 0.9 eV too low."]}, "run_times": {"this_property": ["Our DFT code, r²SCAN single point, 2 runs (20 atoms): 14 s (16 k-points) and 23 s (48 k-points) on 4 vCPUs.", "Our DFT code, r²SCAN single point with band energies, 4 runs (20 atoms, 36 k-points): from 42 s (bands at 4 k-points) to 93 s (bands at 19 k-points) on 4 vCPUs, summing to 5.1 min.", "Our DFT code, HSE06 single point with band energies (20 atoms, 10 k-points, bands at 4 k-points): 2.5 min on 32 vCPUs (Intel Xeon).", "Our DFT code, r²SCAN single point with band energies (20 atoms, 30 k-points, bands at 4 k-points): 60 s on 4 vCPUs (Intel Xeon).", "Our DFT code, r²SCAN DFPT Γ-point phonons, permittivity and Born charges with their ground state (20 atoms, 36 k-points, 108-point k-mesh for the density and further k-points of its own for the field's response): 11 min on 16 vCPUs (Intel Xeon).", "pydefect, finite-size charge corrections, 48 runs: 2 to 12 s each on 4 vCPUs (AMD EPYC), summing to 3.9 min.", "Its runs, timed or not, include those on the perfect crystal, and any on an element, but not those behind its hull of competing phases."]}}